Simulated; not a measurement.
{"formula": "LaFe2Ge2", "space_group": "I4/mmm", "property": "optical response and colour of a metal", "method": {"name": "r²SCAN", "program": "dft", "known_error": "In our tests on 21 metals, its reflectance near 633 nm missed the measured one by 4 percentage points in the median, but by 19 to 28 in copper, TiN and AuAl₂, and in an earlier test by 38 in VN."}, "notes": ["The spectrum is that of independent particles, without local fields or spin–orbit coupling. The free electrons' damping isn't calculated, but taken as 0.1 eV. The transitions between bands are smeared by 0.1 eV, and their lifetimes, which would smooth peaks and dips, are left out.", "A reflectance is a flat surface's at normal incidence, and the colour is that of its mirror reflection in daylight. They and ε are means over polarisations. The film is free-standing and has that mean ε, and the sunlight is AM1.5G. The sphere is far smaller than the wavelength, and a value for a range is a mean over photon energy. The dip is the lowest clear local minimum from 390 to 750 nm, and its place is only rough.", "These are the figures of the magnetic order that is given, and can change much with that order. The plasma energy and colour can be far off if the moments are false. r²SCAN misplaces the f levels of La, so the transitions from or to them are unreliable.", "The lowest plasmon is taken as the first energy at which ε₁ rises through zero with an ε₂ under 2, or under 5 if that zero is sharp. The strongest peak of energy loss can lie far higher. Over 8 eV ε₁ often grazes zero, so the plasmon can be many eV wide, and another zero could have counted. Its energy hasn't been tested against measurement.", "The remaining notes are on the crystal's structure and ground state.", "r²SCAN puts the magnetic metals Cr, Fe and Co too low in energy beside many of their compounds, so one that has been made can seem unstable, most of all where that element is among its competing phases.", "r²SCAN can give a metal moments that are too large, or that the real one lacks, and can choose the wrong order."], "structure": {"cell": {"a": 4.085, "c": 10.977}, "sites": [["La", "2a", 0, 0, 0], ["Fe", "4d", 0, 0.5, 0.25], ["Ge", "4e", 0, 0, 0.3788]], "relaxed_in": "r²SCAN", "starting_structure": "a calculated one from the Materials Project"}, "values": {"unscreened_plasma_energy_of_free_electrons_eV": 3.63, "least_unscreened_plasma_energy_over_polarisations_eV": 3.49, "polarisation_of_plasmon_and_onset": "along c", "lowest_plasmon_eV": 15.09, "interband_onset_eV": null, "reflectance_percent": {"450 nm": 42, "550 nm": 47, "633 nm": 45, "650 nm": 46}, "permittivity_at_633_nm": {"ε1": 3.3, "ε2": 15}, "dip_in_reflectance": {"wavelength_nm": 480, "reflectance_percent": 41}, "interband_ε2": {"0.5 eV": 26, "0.75 eV": 27, "1 eV": 29, "1.25 eV": 27, "1.5 eV": 21, "2 eV": 15, "3 eV": 14, "5 eV": 9.8}, "colour_CIELAB": {"L*": 73, "a*": 0, "b*": 4, "C*": 4}, "sunlight_absorbed_by_an_opaque_piece_percent": 49, "daylight_through_a_10_nm_film_percent": 31, "width_of_hyperbolic_range_eV": 0.0, "absorption_of_a_small_sphere_in_water_um2_per_um3": {"400 to 700 nm": 16, "700 to 1350 nm": 6.1}, "mean_interband_ε2_from_800_to_2500_nm": 26}, "ground_state": {"method": "r²SCAN", "program": "dft", "energy_above_hull_meV_per_atom": 43, "magnetic_order": "ferromagnetic"}, "notes_on_the_results": {"notes": ["The free electrons' plasma energy is 3.63 eV (3.5 across c and 3.9 along c). The plasmon is given for light polarised along c, where the crystal conducts best. That polarisation's ε₁ first rises through zero at 0.81 eV, but with an ε₂ of 34 that is too damped to count as a plasmon. The lowest zero that is sharp, or has little loss, is the plasmon at 15.09 eV.", "Up to 8 eV, the mean ε₂ of the transitions between bands has local peaks of 30 at 1.0 eV and 11 at 5.6 eV. For light polarised along c, the ε₂ of the transitions between bands is already over 1 at 0.3 eV, the lowest energy that is looked at, so no onset is given. A clear window, in which it stays under 1 just above the plasmon, is looked for only where the plasmon lies under 5 eV.", "At 633 nm, depending on the polarisation, it reflects 45% across c and 47% along c, a contrast of 2 points.", "The absorption of a small sphere of it in water has no strong, clear peak between 0.5 and 5 eV, but rises to 41 μm² per μm³ by 5 eV. The sphere's plasmon needs ε₁ near −3.5 and a small ε₂.", "From 1.11 eV to 1.83 eV, ε₁ is negative for one polarisation and positive for another, and that is the widest of several such stretches. But to count as hyperbolic it has to be larger in size than ε₂ in both, and no such range is 0.05 eV wide. Within that stretch it comes nearest at 1.27 eV, where ε is 4.5 + 26i across c and −5.3 + 29i along c."]}, "run_times": {"this_property": ["r²SCAN single point with independent-particle optics (5 atoms, 1,152 k-points, 50 empty bands, spin-polarised): 17 min on 4 vCPUs (AMD EPYC)."]}}